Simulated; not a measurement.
{"formula": "NaAu2PSe4", "space_group": "I222", "property": "band gap", "method": {"name": "HSE06, without phonons or spin–orbit coupling, but for the values that name the coupling", "program": "dft", "known_error": "In our tests on 150 semiconductors to which it gave 1 to 4 eV, HSE06 missed the measured gap by 0.3 eV on average, and was up to about 1 eV too narrow in ionic ones."}, "notes": ["The change that spin–orbit coupling makes to the gap is from HSE06 made self-consistent with it.", "Coordinates of k are in the reciprocal axes of the conventional cell."], "values": {"band_gap_eV": 1.62, "gap_type": "direct", "valence_top_at": "zone-boundary point k = (0, 0, 1)", "conduction_bottom_at": "zone-boundary point k = (0, 0, 1)", "least_direct_gap_eV": 1.62, "band_gap_with_spin_orbit_eV": 1.58, "least_direct_gap_with_spin_orbit_eV": 1.58}, "structure": {"cell": {"a": 6.412, "b": 7.018, "c": 8.941}, "sites": [["Na", "2a", 0, 0, 0], ["Au", "4h", 0.5, 0.2852, 0], ["P", "2d", 0, 0.5, 0], ["Se", "8k", 0.1908, 0.3197, 0.8442]], "relaxed_in": "r²SCAN+rVV10", "starting_structure": "a calculated one from the Alexandria database"}, "ground_state": {"method": "r²SCAN+rVV10", "program": "dft", "energy_above_hull_meV_per_atom": 58, "band_gap_eV": 1.11, "band_gap_with_spin_orbit_eV": 1.06, "magnetic_order": "none"}, "run_times": {"this_property": ["HSE06 single point with band energies, 2 runs (8 atoms): 21 s (3×3×3 k-mesh, bands at 1 k-point) and 27 s (75 k-points, bands at 2 k-points) on 16 vCPUs (Intel Xeon).", "HSE06+SOC single point with band energies (8 atoms, 3×3×3 k-mesh, bands at 1 k-point): 2.2 min on 16 vCPUs (Intel Xeon).", "Together these used 49 vCPU-minutes."]}}